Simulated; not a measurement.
{"formula": "BaSrCuO3", "space_group": "C2/m", "property": "altermagnetism and spin splitting", "method": {"name": "r²SCAN+U (U = 3 eV on Cu)", "program": "dft", "known_error": "Its classing of a given order agreed with a second analysis for all 137 antiferromagnets in our tests, so it is as sure as the calculated order and structure."}, "notes": ["The remaining notes are on the crystal's structure and ground state.", "In our tests on ten oxides and oxychlorides of divalent Cu, the gap in r²SCAN with a U missed measured ones by 0.4 eV on average, and was from 1.0 too narrow to 0.4 too wide.", "r²SCAN+U can choose the wrong magnetic order, or give one to a crystal that really has none."], "values": {"is_altermagnet": false, "largest_spin_moment_within_a_sphere_μB": 0.52}, "structure": {"cell": {"a": 13.382, "b": 3.998, "c": 7.332, "beta": 105.71}, "sites": [["Ba", "4i", 0.1455, 0, 0.0753], ["Sr", "4i", 0.1472, 0, 0.5709], ["Cu", "4i", 0.4992, 0, 0.7307], ["O", "4i", 0.0002, 0, 0.2688], ["O", "4i", 0.3468, 0, 0.6606], ["O", "4i", 0.3494, 0, 0.1898]], "relaxed_in": "r²SCAN+U (U = 3 eV on Cu)", "starting_structure": "a calculated one from the Alexandria database"}, "ground_state": {"method": "r²SCAN+U", "program": "dft", "energy_above_hull_meV_per_atom": 7, "magnetic_order": "antiferromagnetic"}, "notes_on_the_results": {"notes": ["In the calculated order, spins are opposed in all of the Cu–Cu pairs at 3.39 Å and in all at 3.94 Å. The real crystal's pattern can be another.", "It isn't an altermagnet, since a translation takes one spin's atoms to the other's, which makes the two spins' bands the same at every k-point. None of the orders that were searched is one."]}}